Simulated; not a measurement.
{"formula": "YCo2B2C", "space_group": "I4/mmm", "property": "electric field gradients and quadrupole couplings", "method": {"name": "r²SCAN", "program": "dft", "known_error": "In our tests on 74 crystals, none a known magnet or with a U, 83 quadrupole couplings lay typically 10% from the measured ones, but small ones can be far off, and in four salts with nearly degenerate d orbitals Fe's Mössbauer splittings were mostly 1.6 to 3 times too large."}, "notes": ["The gradients are for atoms at rest. Vzz is the tensor's principal value of largest size. A coupling is the size of eQVzz/h, for the isotope's tabulated quadrupole moment Q (Stone, IAEA, INDC(NDS)-0833, 2021).", "The gradients are those of the magnetic state, whose order, uneven filling of the orbitals or slight distortion can give a site a gradient or an asymmetry that the structure's symmetry forbids. Where it makes a site's atoms differ, the largest is given. An NQR line leaves out the hyperfine field of that order, which would split it.", "The remaining notes are on the crystal's structure and ground state.", "r²SCAN puts the magnetic metals Cr, Fe and Co too low in energy beside many of their compounds, so one that has been made can seem unstable, most of all where that element is among its competing phases.", "r²SCAN can give a metal moments that are too large, or that the real one lacks, and can choose the wrong order."], "caution": "Some of these results are doubtful; see the notes after them.", "values": {"sites": {"Y": {"Vzz_1e21_V_per_m2": 6.77, "asymmetry": 0.0}, "Co": {"Vzz_1e21_V_per_m2": 4.49, "asymmetry": 0.0, "isotope": "59Co", "quadrupole_coupling_size_MHz": 45.6, "highest_NQR_line_MHz": 9.77}, "B": {"Vzz_1e21_V_per_m2": -1.08, "asymmetry": 0.0, "Vzz_axis": "along c (towards a neighbouring C)", "isotope": "11B", "quadrupole_coupling_size_MHz": 1.06, "highest_NQR_line_MHz": 0.53}, "C": {"Vzz_1e21_V_per_m2": -1.43, "asymmetry": 0.0}}}, "structure": {"cell": {"a": 3.494, "c": 10.543}, "sites": [["Y", "2a", 0, 0, 0], ["Co", "4d", 0, 0.5, 0.25], ["B", "4e", 0, 0, 0.3575], ["C", "2b", 0, 0, 0.5]], "relaxed_in": "r²SCAN", "starting_structure": "a calculated one from the Materials Project"}, "ground_state": {"method": "r²SCAN", "program": "dft", "energy_above_hull_meV_per_atom": 31, "magnetic_order": "antiferromagnetic"}, "notes_on_the_results": {"notes": ["By Löwdin's projections, B's p orbital along the axis of Vzz holds 0.95 electrons, and the two across it 0.89 each on average. These counts move charge from anions to cations, so they compare only between sites with like neighbours, and to about 0.03 electron. In our tests an imbalance of under 0.2 electron followed the gradient poorly.", "At Y, Co and C, a coarser mesh of k-points may change the gradient by up to a quarter, or by 0.04 × 10²¹ V/m² where it is small."]}, "run_times": {"this_property": ["r²SCAN single point with electric field gradients, 2 runs (12 atoms, spin-polarised): 27 s (726 k-points) and 43 s (1,452 k-points) on 16 vCPUs (AMD EPYC).", "r²SCAN single point (12 atoms, 726 k-points, spin-polarised): 32 s on 16 vCPUs (AMD EPYC).", "Together these used 27 vCPU-minutes."]}}